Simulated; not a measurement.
{"formula": "SbBr3", "space_group": "Pnma", "property": "orbital make-up of the electronic states", "method": {"name": "r²SCAN+rVV10, with Löwdin's projections of the states", "program": "our DFT code", "known_error": "In our tests on 61 crystals, our DFT code and VASP agreed within 0.05 eV on a centre and 1 point on a share nine times in ten, but another choice of orbitals often changes a share by 10 to 60% of itself, and typically moves a centre by 0.1 eV, or by 0.3 for an early metal's d and 0.7 for a metal's p."}, "notes": ["Our DFT code projects the states on free atoms' orbitals, made orthogonal by Löwdin's method, and our own script averages over energy, so counts and shares are approximate.", "A shell's centre is the mean energy of the middle 80% of its filled states, over all its element's atoms, and its marks are the means around their 10% and 90% points. Its count includes its share of the bonds, so a formally empty shell has one too.", "Energies are from the valence-band top, and states are counted down to −17 eV. A shell may have gaps between its marks, so its centre is a mean and needn't be a level. Weight in a distant band can pull a mark far out, and the centre too.", "The shares of the highest filled and the lowest empty state are means over any states that are degenerate with them. Those within 0.3 eV can differ, since a flatter band nearby can outweigh that state.", "The rest of the states lies in shells that aren't named, such as most elements' outer s, or in no orbital, as between the atoms.", "These states are calculated without spin–orbit coupling, which would split Br 4p and Sb 5p.", "The remaining notes are on the crystal's structure and ground state.", "A real form can lie above another if it is made at high pressure or temperature. DFT can also misrank two forms, as r²SCAN puts rutile above anatase, and hcp Co above bcc.", "In a crystal of molecules, the gap in r²SCAN+rVV10 was typically 35 to 45% narrower than by G₀W₀ in our tests.", "With spin–orbit coupling a gap in r²SCAN+rVV10 is usually too narrow, so it needn't be nearer the real one than the gap without."], "values": {"filled_shells": {"Sb 5s": {"electrons_per_atom": 1.9, "centre_eV": -7.44, "lower_mark_eV": -12.3, "upper_mark_eV": -0.9}, "Sb 5p": {"electrons_per_atom": 2.2, "centre_eV": null, "lower_mark_eV": null, "upper_mark_eV": -1.0}, "Br 4p": {"electrons_per_atom": 5.3, "centre_eV": -1.55, "lower_mark_eV": -3.7, "upper_mark_eV": -0.4}}, "shares_within_0.3_eV_of_the_valence_band_top_percent": {"Br 4p": 85, "Sb 5s": 8, "Sb 5p": 6, "the rest": 1}, "shares_within_0.3_eV_of_the_conduction_band_bottom_percent": {"Sb 5p": 62, "Br 4p": 28, "Sb 5s": 1, "the rest": 9}, "shares_of_the_highest_filled_state_percent": {"Br 4p": 76, "Sb 5s": 13, "Sb 5p": 10, "the rest": 1}, "shares_of_the_lowest_empty_state_percent": {"Sb 5p": 62, "Br 4p": 26, "Sb 5s": 3, "the rest": 9}}, "structure": {"cell": {"a": 8.123, "b": 9.77, "c": 6.698}, "sites": [["Sb", "4c", 0.0147, 0.25, 0.023], ["Br", "4c", 0.4328, 0.25, 0.8423], ["Br", "8d", 0.185, 0.5645, 0.8588]], "relaxed_in": "r²SCAN+rVV10", "starting_structure": "a measured one from the Crystallography Open Database"}, "ground_state": {"method": "r²SCAN+rVV10", "program": "our DFT code", "energy_above_hull_meV_per_atom": 6, "magnetic_order": "none"}, "notes_on_the_results": {"notes": ["Part of Sb 5p lies far down, among the s bands, which pull its lower mark down to −12.0 eV, and can pull its centre too, which comes out at −3.62 eV, so neither is given as a value.", "The remaining notes are on the crystal's structure and ground state.", "The crystal lies 6 meV per atom above another structure of this formula, one from our own calculations in space group P2_1/c."]}, "run_times": {"this_property": ["Our DFT code, r²SCAN+rVV10 single point with density of states (16 atoms, 36 k-points, 378-point k-mesh for the density of states): 29 s on 16 vCPUs (AMD EPYC)."]}}